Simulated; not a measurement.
{"formula": "BaTi5O11", "space_group": "P2_1/c", "property": "point defect", "of": {"defect": "Cl on O's site", "site": ["O", "4e", 0.2991, 0.5909, 0.2281]}, "method": {"name": "r²SCAN supercell at one k-point, searched from several starting structures in PBEsol, relaxed in VASP, given its energies by single points in our DFT code, corrected for its size, and set against HSE06's band edges, with VASP's changes of energy in a larger supercell of 272 atoms", "program": "VASP 6.6.1 for the supercells' structures, with our DFT code for their energies, our DFT code for the band edges and the permittivity, and pydefect 0.10.1 for the correction", "known_error": "Twenty donors' levels were 0.15 eV from measured ones on average, but the seven deeper than 0.1 eV were 0.4 off and the worst 1.4; formation energies were 0.5 eV off for Schottky and Frenkel pairs, nearly all in halides, and a like calculation of neutral oxygen vacancies was 0.8 eV off; those tests had no larger supercell. All those tests but the oxygen vacancies' had VASP's energies for the supercells, and not our DFT code's. The cells weren't relaxed again in our DFT code, which would usually change the energies only slightly."}, "notes": ["Only the nearest neighbours are listed, so longer bonds may be left out. An element's sites are numbered in the order in which the structure lists them. In such a compound of Ti, HSE06's gap may be too wide as well as too narrow, and the levels' depths err with it. The edges' error also passes into the formation energies of charged states, and of those with a shallow or localised carrier.", "The remaining notes are on the crystal's structure and ground state.", "In a wide-gap oxide of Ti, V, Nb, Ta, Mo or W, the gap in r²SCAN is typically 0 to 15% below the measured edge of absorption, by our tests."], "caution": "Some of these results are doubtful; see the notes after them.", "structure": {"cell": {"a": 7.545, "b": 14.091, "c": 9.939, "beta": 130.28}, "sites": [["Ba", "4e", 0.0344, 0.0823, 0.2346], ["Ti", "4e", 0.0239, 0.661, 0.6559], ["Ti", "4e", 0.2395, 0.1758, 0.6894], ["Ti", "4e", 0.295, 0.6611, 0.0512], ["Ti", "4e", 0.4764, 0.5095, 0.7314], ["Ti", "4e", 0.4906, 0.1743, 0.07], ["O", "4e", 0.0195, 0.6037, 0.84], ["O", "4e", 0.0123, 0.7477, 0.0063], ["O", "4e", 0.2114, 0.5716, 0.6713], ["O", "4e", 0.2346, 0.2394, 0.8709], ["O", "4e", 0.2474, 0.0871, 0.0254], ["O", "4e", 0.2666, 0.7412, 0.8749], ["O", "4e", 0.2809, 0.0833, 0.5835], ["O", "4e", 0.2991, 0.5909, 0.2281], ["O", "4e", 0.4799, 0.2412, 0.2428], ["O", "4e", 0.4988, 0.0979, 0.9119], ["O", "4e", 0.5063, 0.5745, 0.1065]], "relaxed_in": "r²SCAN", "starting_structure": "a measured one from the Crystallography Open Database"}, "values": {"host_band_gap_eV": 4.29, "stable_charges": [1], "further_charges_may_be_stable": true, "transition_levels": [], "formation_energy_with_fermi_level_at_valence_band_top_eV": {"+1": -1.66}, "formation_energy_with_fermi_level_in_mid_gap_eV": 0.48, "growth_for_these_energies": {"favours_the_defect": "most", "chemical_potentials_from_elements_at_0_K_eV": {"Cl": -2.6, "O": -3.76}, "in_equilibrium_with": ["solid TiO₂ from the Materials Project", "solid Ba₂Ti₉O₂₀ from the Materials Project", "solid BaCl₂ from the Materials Project", "solid Ba₃Ti₂₀O₄₀ from the Materials Project"]}}, "ground_state": {"method": "r²SCAN", "program": "our DFT code", "energy_above_hull_meV_per_atom": 1, "magnetic_order": "none"}, "notes_on_the_results": {"notes": ["Charges from +1 to −1 were calculated, in a supercell of 136 atoms whose images lie 9.9 Å apart. There, at one mean-value k-point, away from Γ, VASP relaxed 34 defect structures with PBEsol, and then, with r²SCAN, the best at each charge that the defect held. A relaxation stops, often at its first step in the second functional, once it is predicted to gain under 4 meV more in the first or 8 meV in the second, and that gain is counted. One that runs out of steps may have up to 50 meV left. The size correction (after Kumagai and Oba) uses a static permittivity of 41 to 60 by axis. Each of three sites of O had its own search through the charges. The numbers here are for the site O8, on which the defect costs least in r²SCAN, to within 0.05 eV, at a charge of 0. Of the eleven sites that O has, only three were calculated.", "Aligned by the mean electrostatic potential, HSE06's valence-band top lies 0.66 eV below r²SCAN's, and its conduction-band bottom 0.51 eV above r²SCAN's, whose gap is 3.12 eV with the supercell's settings. Unless it is said below, a deep level stays put while those edges move, so its depth changes by that edge's shift.", "The formation energies and levels are from single points in our DFT code with r²SCAN, at the same k-point, on the structures that VASP relaxed: the perfect cell's and the defect's at a charge of +1, and also as the trapped electron distorts it. The elements' energies are our DFT code's too, as the chemical potentials are. The structures, the spins, the orbitals that decide which states count, the changes in the larger supercell and the relaxation that follows a capture are VASP's. So are r²SCAN's own gap and band edges above, and the energy by which the perfect crystal traps a carrier, which therefore compares only roughly with the energies here. Any other structure's energy is VASP's, plus the two codes' difference at the nearest of those charges.", "With r²SCAN, VASP also relaxed the states that are stable or nearly so in a larger supercell, of 272 atoms whose images lie 15.3 Å apart, and corrected them likewise. That changed their energies by −0.05 eV at +1, +0.04 eV at 0 with the electron trapped and −0.05 eV at 0 with the electron trapped in another way. The results include those changes, while the structures, the relaxation that follows a capture and any other state's energy are the first cell's. Counting from the valence-band top, the first cell alone gave (+1/0) at 3.78 eV. Not all of that is settled.", "It isn't known whether the defect can turn negative.", "At a charge of +1, it has 3 Ti at 2.46 Å, 1 Ba at 2.80 Å and 6 O at 2.82 to 2.95 Å, where O had 3 Ti at 1.95 to 2.04 Å, 4 O at 2.53 to 2.97 Å and 1 Ba at 2.77 Å, and lies 0.5 Å off the site. At a charge of 0 the defect has the localised electron. It is shared by two Ti, which close from 2.95 to 2.77 Å and hold 46% and 31% of its orbital.", "These energies put the crystal 1 meV per atom above its competing phases of other formulas, which is within the functional's error, so it is taken as level with them, which narrows the chemical potentials' range or fixes them.", "The following capture's numbers are only for information, and aren't settled, since the energy of one of its two charges isn't. At a charge of 0 the defect can capture a hole from the valence-band top, which frees 3.85 eV. The atoms then move, by 1.8 amu^½ Å in mass-weighted distance, and give 0.85 eV to phonons, so the emission peaks at 3.00 eV. Of that relaxation, 0.25 eV is the correction for the cell's size, mostly for the ions' polarisation beyond it. The motion and its forces are only those within the cell. By the forces that set off that motion, the phonons' mean energy is 75 meV, and so the Huang–Rhys factor is 11. That makes the band 0.59 eV wide at half its height in the cold, and 0.63 eV at 300 K. The two states' parabolas cross 2.7 eV up, which is the classical barrier to capture without light. Any error in HSE06's gap passes into these energies.", "At a charge of −1 the extra electrons spread widely from each of the search's usual starting structures that settled in PBEsol, whose conduction band lies too low. So four distorted starting structures were relaxed again at a k-point where that band lies 0.13 eV higher. None gave a settled structure with those electrons localised in the gap. A DX centre isn't ruled out.", "The levels on the other sites are only for information, and are from r²SCAN's energies in the first supercell, counted from HSE06's valence-band top. On O3 it costs 0.06 eV more in mid-gap, and has (+1/0) at 3.71 eV. On O9 it costs 0.38 eV more in mid-gap, and has (+1/0) at 3.81 eV.", "An electron traps itself beside it by 0.46 eV, and in the perfect crystal by 0.36 eV, both by VASP, so the defect hardly binds it, and the energy and levels at a charge of 0 aren't counted.", "These numbers aren't settled, and are only for information. With the Fermi level at the valence-band top, the formation energy came out at 2.19 eV at a charge of 0. A localised carrier's energy is from an orbital of the distorted cell without it, and moves with its band edge from r²SCAN to HSE06. Counted from the valence-band top, the runs put the level (+1/0) at 3.85 eV.", "Cl₂ and O₂ are taken as no richer than at 1000 K and 1 bar, and all else is at 0 K. With the Fermi level less than 1.66 eV above the valence-band top its energy is below zero, so it would form until it had pushed the Fermi level back. The supercell's shape and volume were held, and the strain around this Cl reaches its images, so the formation energies may be too high or too low."]}, "run_times": {"this_property": ["Our DFT code, r²SCAN single point, 4 runs: from 27 s (68 atoms, 12 k-points) to 2.5 min (136 atoms, 1 k-point) on 4 vCPUs (Intel Xeon), summing to 5.2 min.", "Our DFT code, HSE06 single point with band energies (68 atoms, 8 k-points, bands at 4 k-points): 9.8 min on 32 vCPUs (Intel Xeon).", "Our DFT code, r²SCAN single point with band energies, 2 runs (68 atoms, 24 k-points): 56 s (bands at 4 k-points) and 91 s (bands at 12 k-points) on 4 vCPUs.", "Our DFT code, r²SCAN DFPT Γ-point phonons, permittivity and Born charges with their ground state (68 atoms, 12 k-points, further k-points of its own for the field's response): 8.8 min on 16 vCPUs (AMD EPYC).", "pydefect, finite-size charge corrections, 55 runs: 2 to 11 s each on 4 vCPUs (AMD EPYC), summing to 3.8 min.", "Its runs, timed or not, include those on the perfect crystal, and any on an element, but not those behind its hull of competing phases."]}}